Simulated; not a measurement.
{"formula": "LiCuThSe3", "space_group": "Cmcm", "property": "orbital make-up of the electronic states", "method": {"name": "r²SCAN, with Löwdin's projections of the states", "program": "our DFT code", "known_error": "In our tests on 61 crystals, our DFT code and VASP agreed within 0.05 eV on a centre and 1 point on a share nine times in ten, but another choice of orbitals often changes a share by 10 to 60% of itself, and typically moves a centre by 0.1 eV, or by 0.3 for an early metal's d and 0.7 for a metal's p."}, "notes": ["Our DFT code projects the states on free atoms' orbitals, made orthogonal by Löwdin's method, and our own script averages over energy, so counts and shares are approximate.", "A shell's centre is the mean energy of the middle 80% of its filled states, over all its element's atoms, and its marks are the means around their 10% and 90% points. Its count includes its share of the bonds, so a formally empty shell has one too.", "Energies are from the valence-band top, and states are counted down to −12 eV, or −17 for Th 6d and Se 4p. A shell may have gaps between its marks, so its centre is a mean and needn't be a level. Weight in a distant band can pull a mark far out, and the centre too.", "The shares of the highest filled and the lowest empty state are means over any states that are degenerate with them. Those within 0.3 eV can differ, since a flatter band nearby can outweigh that state.", "In reality the 5f states of Th are much changed by spin–orbit coupling and by correlation, which are left out, so their figures are only a rough guide.", "The rest of the states lies in shells that aren't named, such as most elements' outer s, or in no orbital, as between the atoms. Most metals' empty p shells aren't projected on, so their neighbours' counts and shares take in part of that weight.", "The d shell of Th is wide enough to take in part of the neighbours' states, so its weight in the filled states can be too high.", "The f shell of Th is empty in the free atom, so its count is mixed in from other states, and its weight in the filled states depends much on the projection.", "r²SCAN puts the empty f levels of Th too low, so their share of the lowest empty states can be too high.", "These states are calculated without spin–orbit coupling, which would split Se 4p, Th 5f and Th 6d.", "The remaining notes are on the crystal's structure and ground state.", "r²SCAN puts Cu's and Ag's filled d levels too high, so such a compound's gap is typically 0.6 to 1.1 eV too narrow, and can close."], "structure": {"cell": {"a": 4.078, "b": 13.017, "c": 10.896}, "sites": [["Li", "4c", 0, 0.2292, 0.25], ["Cu", "4c", 0, 0.5214, 0.25], ["Th", "4a", 0, 0, 0], ["Se", "4c", 0, 0.9107, 0.25], ["Se", "8f", 0, 0.3571, 0.5811]], "relaxed_in": "r²SCAN", "starting_structure": "a calculated one from the Open Quantum Materials Database"}, "values": {"filled_shells": {"Cu 3d": {"electrons_per_atom": 9.7, "centre_eV": -1.83, "lower_mark_eV": -3.1, "upper_mark_eV": -0.5}, "Th 6d": {"electrons_per_atom": 2.4, "centre_eV": null, "lower_mark_eV": null, "upper_mark_eV": -0.9}, "Th 5f": {"electrons_per_atom": 0.6, "centre_eV": -1.41, "lower_mark_eV": -3.4, "upper_mark_eV": -0.3}, "Se 4p": {"electrons_per_atom": 4.7, "centre_eV": -2.45, "lower_mark_eV": -4.0, "upper_mark_eV": -0.6}}, "shares_within_0.3_eV_of_the_valence_band_top_percent": {"Se 4p": 49, "Cu 3d": 38, "Th 5f": 8, "Th 6d": 3, "the rest": 2}, "shares_within_0.3_eV_of_the_conduction_band_bottom_percent": {"Th 6d": 70, "Se 4p": 13, "Th 5f": 7, "Cu 3d": 2, "the rest": 8}, "shares_of_the_highest_filled_state_percent": {"Se 4p": 50, "Cu 3d": 39, "Th 5f": 9, "the rest": 2}, "shares_of_the_lowest_empty_state_percent": {"Th 6d": 74, "Se 4p": 12, "Cu 3d": 4, "the rest": 10}}, "ground_state": {"method": "r²SCAN", "program": "our DFT code", "energy_above_hull_meV_per_atom": 38, "magnetic_order": "none"}, "notes_on_the_results": {"notes": ["Part of Th 6d lies far down, among the s bands, which pull its lower mark down to −11.5 eV, and can pull its centre too, which comes out at −3.56 eV, so neither is given as a value.", "The remaining notes are on the crystal's structure and ground state.", "Another structure of this formula, one from our own calculations in space group Cmcm too but with its atoms arranged differently, lies 35 meV per atom below the crystal."]}, "run_times": {"this_property": ["Our DFT code, r²SCAN single point with density of states (12 atoms, 147 k-points, 980-point k-mesh for the density of states): 16 s on 16 vCPUs (AMD EPYC)."]}}